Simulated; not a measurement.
{"formula": "KV5Se8", "space_group": "Cm", "property": "magnetic ground state among collinear orders", "method": {"name": "r²SCAN", "program": "dft", "known_error": "On insulators without a U in our tests, it told rightly whether a magnet has a net moment or is an antiferromagnet in 124 of 135, missed measured ordered moments by 0.4 μB on average, and gave an order to 9 of 22 that really have none. Its competing phases and elements may have used one too. Put on one zero, their energies agreed within 0.13 meV per atom in nine of ten, but about one magnetic run in fifty ended in another state."}, "notes": ["The moments are spins alone, and a site's is that within a sphere whose radius is about 0.4 of its atom's shortest bond.", "A label such as V3 counts that element's sites, in the structure's order."], "caution": "Some of these results are doubtful; see the notes after them.", "values": {"magnetic_order": "ferromagnetic", "kind_of_order_is_decided_in_this_method": false, "net_moment_μB_per_formula_unit": 10.0, "magnetisation_T": 0.39, "site_moments_μB": {"V3": 1.81, "V1": 1.9, "V5": 1.86, "V2": 1.81, "V4": 1.9, "Se1": -0.12, "Se8": -0.09, "Se2": -0.09, "Se7": -0.08, "Se3": -0.12, "Se6": -0.13, "Se4": -0.1, "Se5": -0.11}, "list_of_orders": [{"order": "spins opposed in half of the V–V pairs at 3.25 Å, all at 4.07 Å, all at 4.77 Å and all at 4.92 Å", "energy_meV_per_magnetic_atom": -3.6}, {"order": "spins opposed in half of the V–V pairs at 3.25 Å, none at 4.07 Å, all at 4.77 Å and all at 4.92 Å", "energy_meV_per_magnetic_atom": -2.1}, {"order": "parallel spins", "energy_meV_per_magnetic_atom": 0}, {"order": "spins opposed in 1/4 of the V–V pairs at 3.25 Å, all at 4.07 Å, all at 4.77 Å and half at 4.92 Å", "energy_meV_per_magnetic_atom": 10.1}, {"order": "spins opposed in all of the V–V pairs at 3.25 Å, all at 4.07 Å, all at 4.77 Å and all at 4.92 Å", "energy_meV_per_magnetic_atom": 52}]}, "structure": {"cell": {"a": 18.821, "b": 3.675, "c": 8.963, "beta": 105.25}, "sites": [["K", "2a", 0, 0, 0], ["V", "2a", 0.1523, 0, 0.4875], ["V", "2a", 0.2192, 0, 0.8636], ["V", "2a", 0.5132, 0, 0.5004], ["V", "2a", 0.7951, 0, 0.1615], ["V", "2a", 0.8468, 0, 0.5268], ["Se", "2a", 0.0799, 0, 0.6773], ["Se", "2a", 0.2631, 0, 0.3493], ["Se", "2a", 0.3443, 0, 0.0199], ["Se", "2a", 0.4224, 0, 0.6832], ["Se", "2a", 0.5884, 0, 0.3127], ["Se", "2a", 0.6689, 0, 0.999], ["Se", "2a", 0.7409, 0, 0.6658], ["Se", "2a", 0.9305, 0, 0.3495]], "relaxed_in": "r²SCAN", "starting_structure": "a calculated one from the Materials Project"}, "ground_state": {"method": "r²SCAN", "program": "dft", "energy_above_hull_meV_per_atom": 0}, "notes_on_the_results": {"notes": ["By their coarse meshes of k-points, the list's energies can be several meV off.", "The crystal's relaxation began in space group C2/m with 14 atoms in the primitive cell, and didn't keep that symmetry.", "The magnetic order is undecided, since an order that lay near or below parallel spins in rougher runs has no final run on this structure. The values are for the lowest that has one.", "This is the lowest state found from 33 collinear starts. The list's distances and energies, per V, are from rougher runs with fewer k-points, on the structure to which parallel spins first relaxed. With the two compared states relaxed and with the full k-points, the best other state lies 1.0 meV per V higher. The list leaves out further states, from +11.1 up.", "Parallel spins gain 18.0 meV per V by a distortion that changes the crystal's symmetry, to which an opposed order led.", "Another order, which lay 3.6 meV per V below parallel spins in the rougher runs, has no final run on this state's structure. So their lead may be smaller.", "Calculated moments can open a gap as narrow as this crystal's in one that is really a metal, as r²SCAN's do in TaSe₂, though a real gap may also be wider."]}}